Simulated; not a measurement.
{"formula": "C4H5AgN2", "space_group": "P2_1/c", "property": "Bader charges", "method": {"name": "r²SCAN+rVV10, with Bader's analysis of the density", "program": "our DFT code", "known_error": "In our tests on over 100 crystals, our DFT code's and VASP's mean charges of an element differed by 0.01 e in the median, and by about 0.3 e at most, in perchlorates, where our DFT code's match a calculation with all the electrons."}, "notes": ["Sites are numbered by element in the order of the structure's list, and are given only where an element's atoms differ by 0.05 e or more.", "A Bader charge is not an oxidation state: in a salt it's usually smaller, and in an alloy it also counts how the atoms share the space.", "Our own script averages the atoms' charges, and gives any maximum of the density on a bond between two like atoms of a non-metal or metalloid to those atoms.", "The remaining notes are on the crystal's structure and ground state.", "The gap in r²SCAN+rVV10 is typically 20 to 30% too narrow, by our tests."], "caution": "The crystal's structure or ground state is in some doubt; see the notes after the results.", "values": {"mean_charges_e": {"Ag": 0.51, "C": 0.45, "N": -1.29, "H": 0.06}, "charges_of_unlike_sites_e": {"C1": 0.38, "C2": 0.36, "C3": 1.06, "C4": -0.01, "H1": 0.1, "H2": 0.02, "H3": 0.04, "H4": 0.08, "H5": 0.04}, "mean_basin_volumes_Å3": {"Ag": 27.4, "C": 8.9, "N": 12.8, "H": 5.7}}, "structure": {"cell": {"a": 7.372, "b": 5.81, "c": 12.807, "beta": 121.6}, "sites": [["Ag", "2a", 0, 0, 0], ["Ag", "2b", 0.5, 0, 0], ["C", "4e", 0.1565, 0.0655, 0.2717], ["C", "4e", 0.2646, 0.5463, 0.8818], ["C", "4e", 0.2666, 0.7368, 0.2443], ["C", "4e", 0.308, 0.5442, 0.1841], ["N", "4e", 0.1581, 0.5724, 0.685], ["N", "4e", 0.3353, 0.746, 0.3643], ["H", "4e", 0.0805, 0.2317, 0.2492], ["H", "4e", 0.1594, 0.4796, 0.1054], ["H", "4e", 0.3848, 0.0973, 0.7482], ["H", "4e", 0.2975, 0.4918, 0.9704], ["H", "4e", 0.4125, 0.5981, 0.1517]], "relaxed_in": "r²SCAN+rVV10", "starting_structure": "a measured one from the Crystallography Open Database"}, "ground_state": {"method": "r²SCAN+rVV10", "program": "our DFT code", "energy_above_hull_meV_per_atom": 194, "magnetic_order": "none"}, "notes_on_the_results": {"notes": ["The remaining notes are on the crystal's structure and ground state.", "Its volume ends 9% smaller and its cell's a ends 7% shorter than in the measured structure from which it began. The calculation leaves out thermal and zero-point expansion."]}, "run_times": {"this_property": ["Our DFT code, r²SCAN+rVV10 single point with Bader charges (48 atoms, 90 k-points): 25 s on 16 vCPUs (AMD EPYC)."]}}